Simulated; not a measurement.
{"formula": "UFe2B6", "space_group": "Immm", "property": "vacancy", "of": {"defect": "U vacancy", "charge": 0}, "method": {"name": "r²SCAN supercell, relaxed in a fixed cell", "program": "dft", "known_error": "In 25 pure metals the vacancy's energy was 0.3 eV from the measured one on average and up to 1.1 eV off; no alloy or metallic compound was checked, and of magnetic compounds only two oxides, whose O vacancies were 0.3 and 0.9 eV too high."}, "notes": ["It is in an antiferromagnetic supercell of 108 atoms that repeats every 10.4 Å.", "In the compound the chemical potential of U is at most its element's, and wherever it is lower, the vacancy costs less by as much.", "The values leave out spin–orbit coupling.", "The remaining notes are on the crystal's structure and ground state.", "A partly filled 5f shell has several states in r²SCAN, and a calculation can end in one that is up to 0.1 eV per atom above the lowest, with another gap and another ranking of the magnetic orders. In our tests, r²SCAN's volumes for metals with moments on uranium ran from 4% too small to 7% too large.", "DFT can miss strong correlation in the 5f bands of uranium, so the real states at the Fermi level may be quite different.", "r²SCAN can give a metal moments that are too large, or that the real one lacks, and can choose the wrong order."], "caution": "Some of these results are doubtful; see the notes after them.", "values": {"formation_energy_with_its_atom_put_in_its_element_eV": 3.43, "the_same_with_no_atom_moved_eV": 3.77, "element_as": "α-U (space group Cmcm)", "change_of_net_moment_muB": 2.6}, "structure": {"cell": {"a": 3.07, "b": 6.266, "c": 8.272}, "sites": [["U", "2a", 0, 0, 0], ["Fe", "4j", 0.5, 0, 0.3453], ["B", "4h", 0, 0.1442, 0.5], ["B", "8l", 0, 0.2413, 0.3057]], "relaxed_in": "r²SCAN", "starting_structure": "a calculated one from the Materials Project"}, "ground_state": {"method": "r²SCAN", "program": "dft", "energy_above_hull_meV_per_atom": 0, "magnetic_order": "antiferromagnetic", "kind_of_order_is_decided_in_this_method": false}, "notes_on_the_results": {"notes": ["Relaxing moves the nearest atoms: 16 B by 0.03 Å inwards on average; 2 U by 0.15 Å inwards; 4 Fe by under 0.01 Å.", "A learned potential (PET-OMat) gave DFT its first guess, and found no other low minimum by pushing the atoms around this vacancy.", "The supercell may have ended in another state of the 5f electrons than the perfect crystal, which would shift this energy.", "The remaining notes are on the crystal's structure and ground state.", "The ground state's moments on uranium are the spins alone, without the orbital moments that spin–orbit coupling brings. The real moments on uranium, and their order, may be quite different, and in many such metals they vanish.", "The magnetic order is undecided, since the lowest states are too close to rank with confidence."]}, "run_times": {"this_property": ["The learned potential PET-OMat, relaxations of a supercell with a vacancy (107 atoms, 1 defect position): 56 s on 16 vCPUs (AMD EPYC).", "r²SCAN relaxation in a fixed cell, 2 runs (3×3×3 k-mesh, spin-polarised, 4 steps): 64 s (107 atoms) and 77 s (108 atoms) on 16 vCPUs (AMD EPYC).", "r²SCAN single point, 3 runs (spin-polarised): from 32 s (18 atoms, 1,152 k-points) to 4.6 min (107 atoms, 192 k-points) on 16 vCPUs (AMD EPYC), summing to 6.1 min.", "r²SCAN single point (18 atoms, 162 k-points, spin-polarised): 20 s on 4 vCPUs (AMD EPYC).", "Together these used 2.5 vCPU-hours.", "Its runs, timed or not, include those on the perfect crystal, but not any shared ones behind its element's energy."]}}